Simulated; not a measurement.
{"formula": "Ba2MnMoO6", "space_group": "Fm-3m", "property": "Raman spectrum", "method": {"name": "harmonic modes at Γ, from force constants by displacements in r²SCAN+U, and Raman tensors by perturbation theory in PBEsol, with Placzek's formula for a powder's areas at 532 nm and 300 K, off resonance", "program": "The DFT code, with our own scripts for the modes, their symmetries and their areas", "known_error": "In our tests on 11 magnets with a gap, ten of them with a U, half of 62 measured Raman lines were met within 1.2%, and nine in ten within 3.8%."}, "notes": ["Strongest means of largest area. Widths aren't calculated, and a narrow line may stand taller.", "At third order the DFT code takes a magnet only in a GGA without a U, whose gap is usually far too narrow, and the response may then be several times too large. So the lines' areas, the permittivity and any longitudinal frequency are unsettled, and nothing that rests on them counts as a value.", "Only a few kinds of bond are examined in naming a mode's motion, so it may also stretch others.", "The magnetic order has less symmetry than the atoms, and the modes are averaged over its domains, so any splitting that it causes is left out.", "Scattering by magnons is left out.", "The remaining notes are on the crystal's structure and ground state.", "In our tests on oxides of divalent Mn or Ni, the gap in r²SCAN with a U was mostly too narrow, by up to 1.8 eV.", "r²SCAN+U can choose the wrong magnetic order, or give one to a crystal that really has none."], "caution": "Some of these results are doubtful; see the notes after them.", "values": {"lines_allowed_by_symmetry": 4, "strongest_line_cm-1": null, "strongest_line_percent_of_area": null, "strongest_line_efficiency_1e-9_per_cm_per_sr": null, "total_efficiency_1e-9_per_cm_per_sr": null, "lines": [{"frequency_cm-1": 112, "symmetry": "T2g", "area_percent_of_strongest": null, "kinetic_energy_and_motion": "Ba 100%"}, {"frequency_cm-1": 415, "symmetry": "T2g", "area_percent_of_strongest": null, "kinetic_energy_and_motion": "O 100%; bends MoO₆ groups"}, {"frequency_cm-1": 506, "symmetry": "Eg", "area_percent_of_strongest": null, "kinetic_energy_and_motion": "O 100%; stretches Mo–O antisymmetrically"}, {"frequency_cm-1": 775, "symmetry": "A1g", "area_percent_of_strongest": null, "kinetic_energy_and_motion": "O 100%; stretches Mo–O symmetrically"}], "optical_modes_by_where_symmetry_allows_them": {"Raman": "A1g + Eg + 2T2g", "infrared": "4T1u", "neither Raman nor infrared": "T1g + T2u"}, "mean_electronic_permittivity_in_PBEsol": null}, "structure": {"cell": {"a": 8.202}, "sites": [["Ba", "8c", 0.25, 0.25, 0.25], ["Mn", "4a", 0, 0, 0], ["Mo", "4b", 0.5, 0.5, 0.5], ["O", "24e", 0.2653, 0, 0]], "relaxed_in": "r²SCAN+U (U = 1.7 eV on Mn and 2.7 eV on Mo)", "starting_structure": "a measured one from the Crystallography Open Database"}, "ground_state": {"method": "r²SCAN+U", "program": "dft", "energy_above_hull_meV_per_atom": 0, "magnetic_order": "antiferromagnetic"}, "notes_on_the_results": {"notes": ["By the unsettled areas, the line of largest area, at 775 cm⁻¹ and of symmetry A1g, has an efficiency of 19629 × 10⁻⁹ per cm and steradian, and 83% of the area of all the lines. Together, they have 23545 × 10⁻⁹ per cm and steradian.", "In the vibration at 775 cm⁻¹, with the largest move of an atom taken as 0.1 Å, the first-order changes of length include +0.10 Å for Mo–O (1.92 Å long) and −0.10 Å for Mn–O (2.18 Å long).", "With a least direct gap of only 0.46 eV in PBEsol, the Raman strengths are rough, and in our test a gap of 1.2 eV gave ZnO the wrong strongest line. They grow fast as a gap narrows, so any error in the gap shows in them, and a laser of 2.33 eV that is near the real gap, or above it, gives other strengths, by resonance.", "A separate calculation of its harmonic spectrum, by frozen waves, found no imaginary mode at its own wavevectors."]}, "run_times": {"this_property": ["r²SCAN+U finite-difference Γ-point phonons with their ground state (20 atoms, 64 k-points, spin-polarised): 7.7 min on 16 vCPUs (AMD EPYC).", "PBEsol single point, 3 runs (20 atoms, spin-polarised): from 9 s (32 k-points) to 31 s (196 k-points) on 4 vCPUs (AMD EPYC), summing to 53 s.", "PBEsol DFPT Raman tensors and χ⁽²⁾ with their ground state (20 atoms, 4×4×4 k-mesh, 144-point k-mesh for the field's response in a reduced basis, spin-polarised): 35 min on 16 vCPUs (AMD EPYC).", "PBEsol single point with band energies, 2 runs (20 atoms, 196 k-points, spin-polarised): 11 s (bands at 22 k-points) and 19 s (bands at 70 k-points) on 16 vCPUs (AMD EPYC).", "Together these used 12 vCPU-hours."]}}